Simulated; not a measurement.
{"material": "AlN with In on 16.7% of the cation sites, as a (0001) film at +2% biaxial strain", "wanted": "its permittivity, stiffness and piezoelectric constants", "series": ["AlN with 8 X on cation sites, in a cell of 48 formula units, as a film at +2% strain: the element X changes", "AlN with n In on cation sites, in a cell of 48 formula units, as a film at +2% strain: the number n changes", "AlN with 8 In on cation sites, in a cell of 48 formula units, as a film: the strain changes"], "method": "Plane-wave PAW DFT in our DFT code, at 0 K, in a neutral periodic cell of 48 formula units, Al40In8N48, with a smooth cutoff centred at 570 eV (510 in HSE06). Structures were searched with the learned potential PET-MAD, and relaxed on the forces of r²SCAN+rVV10. The cations are in one fixed quasi-random arrangement. The film is a bulk cell with no surfaces, whose plane is held at this strain from the same composition's stress-free wurtzite phase (positive is tensile). Its height is free. Values in r²SCAN, PBEsol and LDA are each relaxed again in that functional, on its own lattice. Gaps are between the last filled and the first empty level on four k-points that include Γ, after a search for lower electronic states, and HSE06's are on the r²SCAN+rVV10 structures. Optical permittivities and Born charges are by perturbation theory, on k-points that our DFT code refines. The ions' harmonic response, the stiffness and the Berry phases are by finite differences on the k-point (¼, ¼, ¼).", "definitions": "Permittivities are relative and at fixed strain, stiffnesses are at fixed field, and piezoelectric constants are the proper ones. All are those of one domain, with no part from moving walls, hopping defects or a change of phase. Axis 3 is c, from a cation to the anion that it bonds along c, and the tensors are averaged about it. d33f = e33/C33 and e31f = e31 − e33·C13/C33 are a clamped film's, kt² = e33²/(e33² + ε₀·ε33·C33), and the sound speed is the longitudinal one at open circuit. Stiffnesses are the slopes of the stress in the strained state, and C13 is that of σ3. The effective polar frequency is that at which one vibration with all the Born charges' strength would give the ions' part of the permittivity. The shifts are means along axis 3, for a field or a strain along it, and linearity is tested only there. Coordinations are Hoppe's effective ones.", "known_errors": ["Mean errors of r²SCAN+rVV10 against measurements at room temperature, with marks that were set beforehand: undoped wurtzites' stiffness, 5% on 15 values (mark 10%); undoped wurtzites' piezoelectric constants, 17% on 6 values (mark 20%); undoped wurtzites' static permittivity, 8% on 5 values (mark 15%); AlScN's stiffness, 5% on 14 values (mark 10%) and 8% on 6 changes with doping (mark 50%); AlScN's piezoelectric constants e, 10% on 11 values (mark 20%) and 22% on 2 changes with doping (mark 50%); AlScN's piezoelectric constants d, 13% on 7 values (mark 30%); d33 in wurtzite alloys other than AlScN, 57% on 4 values (mark 30%), which misses; their gain in d33, 37% on 6 changes with doping (mark 50%); AlN alloys' coupling, 36% on 7 values (mark 30%) and 65% on 2 changes with doping (mark 50%), which misses; AlN alloys' sound speed, 6% on 5 values (mark 7%) and 20% on 3 changes with doping (mark 50%); AlN alloys' static permittivity, 19% on 8 values (mark 20%); wurtzites' optical permittivity, 12% on 11 values (mark 10%) and 37% on 5 changes with doping (mark 50%), which misses.", "For AlN and its alloys alone, the sizes were off by these amounts: static permittivity −35 to +15% (9 values); constants e −13 to +24% (14 values); constants d −22 to +28% (9 values); coupling −4 to +94% (7 values); stiffness −16 to +14% (19 values); optical permittivity −6 to −3% (3 values).", "Most alloys' measured values are films' or resonators', and laboratories differ by up to about half, so that error may not all be the method's. Strained films, GaN's piezoelectric constants and hosts other than AlN, GaN and ZnO weren't checked against measurements.", "Against denser k-meshes, in three alloys, the semilocal permittivities, stiffnesses and e33 moved by 0.2% at most, and the shears' e by under 2%.", "In 8 polar cells VASP, along our DFT code's patterns of shifts, differed on average by 12.6% in the ions' part of ε33, 1.2% in e33 and 0.3% in C33.", "In 12 nitride alloys, the standard deviation between two or three quasi-random arrangements was 0 to 8% in e33, 1 to 12% in d33f and 0 to 5% in ε33."], "phases": {"wurtzite": {"static_permittivity_33": {"r²SCAN+rVV10": 10.21, "r²SCAN": 10.23, "PBEsol": 10.93, "LDA": 10.6}, "static_permittivity_11": {"r²SCAN+rVV10": 8.82, "r²SCAN": 8.87, "PBEsol": 9.38, "LDA": 9.12}, "optical_permittivity_33": {"r²SCAN+rVV10": 4.81, "r²SCAN": 4.8, "PBEsol": 5.27, "LDA": 5.14}, "optical_permittivity_11": {"r²SCAN+rVV10": 4.66, "r²SCAN": 4.65, "PBEsol": 5.07, "LDA": 4.95}, "e33_C_per_m2": {"r²SCAN+rVV10": 1.74, "r²SCAN": 1.69, "PBEsol": 1.78, "LDA": 1.84}, "e31_C_per_m2": {"r²SCAN+rVV10": -0.48, "r²SCAN": -0.45, "PBEsol": -0.51, "LDA": -0.53}, "e15_C_per_m2": {"r²SCAN+rVV10": -0.23, "r²SCAN": -0.21, "PBEsol": -0.25, "LDA": -0.27}, "d33f_pm_per_V": {"r²SCAN+rVV10": 5.6, "r²SCAN": 5.44, "PBEsol": 6.18, "LDA": 6.07}, "e31f_C_per_m2": {"r²SCAN+rVV10": -1.06, "r²SCAN": -1.0, "PBEsol": -1.13, "LDA": -1.18}, "thickness_coupling_kt2_percent": {"r²SCAN+rVV10": 9.7, "r²SCAN": 9.2, "PBEsol": 10.2, "LDA": 10.6}, "C33_GPa": {"r²SCAN+rVV10": 310, "r²SCAN": 310, "PBEsol": 288, "LDA": 302}, "C11_GPa": {"r²SCAN+rVV10": 332, "r²SCAN": 330, "PBEsol": 310, "LDA": 326}, "C12_GPa": {"r²SCAN+rVV10": 109, "r²SCAN": 105, "PBEsol": 105, "LDA": 111}, "C13_GPa": {"r²SCAN+rVV10": 103, "r²SCAN": 100, "PBEsol": 100, "LDA": 106}, "C44_GPa": {"r²SCAN+rVV10": 110, "r²SCAN": 110, "PBEsol": 101, "LDA": 105}, "sound_speed_along_c_km_per_s": {"r²SCAN+rVV10": 9.22, "r²SCAN": 9.2, "PBEsol": 8.93, "LDA": 9.06}, "gap_eV": {"r²SCAN+rVV10": 3.14, "r²SCAN": 3.15, "PBEsol": 2.57, "LDA": 2.78, "HSE06": 3.91}, "lattice_constants_A": {"r²SCAN+rVV10": [3.235, 5.039], "r²SCAN": [3.24, 5.047], "PBEsol": [3.242, 5.047], "LDA": [3.216, 5.008]}, "what_explains_them_in_r²SCAN+rVV10": {"c_over_a": 1.557, "mean_u": 0.3864, "least_and_most_buckling_of_a_column_A": [0.34, 0.65], "volume_per_cation_site_A3": 22.84, "density_g_per_cm3": 4.044, "by_element": {"Al": {"coordination": 4.0, "bond_A": 1.919, "bader_charge_e": 2.49, "born_charge_11_33_e": [2.57, 2.71], "shift_against_N_pm_per_MV_per_cm": 0.23, "shift_against_N_pm_per_percent_of_strain": 0.97}, "In": {"coordination": 4.0, "bond_A": 2.135, "bader_charge_e": 1.56, "born_charge_11_33_e": [2.66, 2.95], "shift_against_N_pm_per_MV_per_cm": 0.33, "shift_against_N_pm_per_percent_of_strain": 1.8}, "N": {"coordination": 3.8, "bond_A": 1.937, "bader_charge_e": -2.34, "born_charge_11_33_e": [-2.58, -2.75]}}, "mean_stress_in_the_plane_GPa": 8.1, "effective_polar_frequency_11_33_per_cm": [599, 558], "ions'_part_of_the_permittivity_33": {"linear": 5.39, "between fields of ±1 MV/cm": 5.39}, "with_the_ions_clamped": {"e33_C_per_m2": -0.42, "C33_GPa": 414}, "ions'_part_of_e33_C_per_m2": {"linear": 2.16, "between strains of ±0.5%": 2.16}}}}, "changes": {"from": "AlN with In on 16.7% of the cation sites, as a (0001) film at 0% biaxial strain", "the wurtzite phase's static permittivity along c": {"r²SCAN+rVV10": 0.43, "r²SCAN": 0.41, "PBEsol": 0.5, "LDA": 0.48, "methods_agree_on_the_sign": "yes"}, "the wurtzite phase's e33, in C/m²": {"r²SCAN+rVV10": 0.37, "r²SCAN": 0.37, "PBEsol": 0.38, "LDA": 0.39, "methods_agree_on_the_sign": "yes"}, "the wurtzite phase's d33 with its plane clamped, in pm/V": {"r²SCAN+rVV10": 1.8, "r²SCAN": 1.76, "PBEsol": 2.03, "LDA": 1.97, "methods_agree_on_the_sign": "yes"}, "the wurtzite phase's thickness coupling kt², in %": {"r²SCAN+rVV10": 4.0, "r²SCAN": 3.9, "PBEsol": 4.3, "LDA": 4.4, "methods_agree_on_the_sign": "yes"}, "the wurtzite phase's C33, in GPa": {"r²SCAN+rVV10": -51, "r²SCAN": -49, "PBEsol": -49, "LDA": -53, "methods_agree_on_the_sign": "yes"}}, "r²SCAN+rVV10_structure_of_the_wurtzite_phase": {"cell_A": [[9.706, 0.0, 0.0], [0.0, 11.208, 0.0], [0.0, 0.0, 10.077]], "fractional_positions": {"Al": "0.0019 0.0006 0.9997; 0.1640 0.2480 0.9993; 0.9992 0.1628 0.2487; 0.1617 0.4107 0.2468; 0.9956 0.0007 0.5001; 0.1602 0.2500 0.4991; 0.9988 0.1660 0.7494; 0.1595 0.4109 0.7545; 0.0036 0.5022 0.9962; 0.1611 0.7527 0.0016; 0.0022 0.6711 0.2499; 0.1603 0.9208 0.2462; 0.9970 0.4999 0.5051; 0.1569 0.7554 0.5011; 0.9972 0.6676 0.7502; 0.1599 0.9208 0.7545; 0.3296 0.9997 0.0003; 0.4996 0.2500 0.0042; 0.3305 0.1696 0.2456; 0.5026 0.4067 0.2479; 0.5040 0.2460 0.4954; 0.3305 0.1634 0.7533; 0.3299 0.4940 0.0069; 0.4991 0.7517 0.9977; 0.5019 0.9233 0.2524; 0.5076 0.7545 0.5071; 0.5010 0.9200 0.7511; 0.8345 0.2506 0.9953; 0.6692 0.1629 0.2540; 0.6729 0.9989 0.5007; 0.8344 0.2487 0.5046; 0.6685 0.1648 0.7458; 0.8380 0.4173 0.7514; 0.6659 0.4999 0.9969; 0.8405 0.7497 0.9967; 0.8386 0.9185 0.2537; 0.6733 0.4998 0.5073; 0.8358 0.7498 0.5050; 0.6741 0.6711 0.7518; 0.8384 0.9160 0.7466", "In": "0.3305 0.0017 0.4964; 0.5028 0.4085 0.7501; 0.3306 0.6699 0.2441; 0.3305 0.4962 0.4898; 0.3291 0.6718 0.7506; 0.6690 0.0005 0.9975; 0.8381 0.4136 0.2483; 0.6698 0.6706 0.2492", "N": "0.9985 0.0025 0.1897; 0.1615 0.2470 0.1888; 0.9970 0.1648 0.4413; 0.1434 0.4083 0.4343; 0.9991 0.0036 0.6902; 0.1645 0.2469 0.6919; 0.9996 0.1656 0.9394; 0.1648 0.4129 0.9443; 0.0164 0.5109 0.1841; 0.1502 0.7620 0.1874; 0.9980 0.6642 0.4421; 0.1471 0.9130 0.4339; 0.0015 0.5007 0.6957; 0.1462 0.7625 0.6892; 0.0023 0.6655 0.9386; 0.1650 0.9179 0.9444; 0.3314 0.0027 0.1952; 0.5030 0.2421 0.1935; 0.3306 0.1856 0.4336; 0.5214 0.4089 0.4393; 0.3294 0.9980 0.7085; 0.4983 0.2279 0.6829; 0.3329 0.1676 0.9450; 0.4974 0.4157 0.9602; 0.3325 0.4802 0.1980; 0.5017 0.7709 0.1811; 0.3331 0.6873 0.4597; 0.5168 0.9124 0.4402; 0.3157 0.4901 0.6990; 0.5169 0.7592 0.6941; 0.3299 0.6637 0.9666; 0.4843 0.9116 0.9369; 0.6706 0.9996 0.2093; 0.8335 0.2323 0.1842; 0.6712 0.1647 0.4444; 0.8344 0.4150 0.4608; 0.6708 0.9992 0.6945; 0.8341 0.2503 0.6943; 0.6653 0.1836 0.9333; 0.8362 0.4181 0.9438; 0.6529 0.4927 0.1817; 0.8503 0.7599 0.1855; 0.6692 0.6653 0.4610; 0.8351 0.9141 0.4452; 0.6822 0.5078 0.6952; 0.8365 0.7514 0.6936; 0.6687 0.6684 0.9437; 0.8511 0.9097 0.9341"}}, "run_times": ["one phase's search with PET-MAD, and its r²SCAN+rVV10 relaxations in our DFT code (96 atoms): 136 s on 4 vCPUs (AMD EPYC).", "one phase's search with PET-MAD, and its r²SCAN+rVV10 relaxations in our DFT code (96 atoms): 100 s on 8 vCPUs (AMD EPYC).", "one phase's r²SCAN+rVV10 relaxations in our DFT code as a clamped film, with starts and steps from PET-MAD (96 atoms): 84 s on 8 vCPUs (AMD EPYC).", "r²SCAN+rVV10 relaxations and responses to fields and strains, for 1 phase, in our DFT code (96 atoms): 50 s on one H200.", "the phases relaxed again in r²SCAN, in our DFT code, with steps from PET-MAD (96 atoms): 49 s on 8 vCPUs (AMD EPYC).", "r²SCAN relaxations and responses to fields and strains, for 1 phase, in our DFT code (96 atoms): 32 s on one H200.", "the phases relaxed again in PBEsol, in our DFT code, with steps from PET-MAD (96 atoms): 41 s on 8 vCPUs (AMD EPYC).", "PBEsol relaxations and responses to fields and strains, for 1 phase, in our DFT code (96 atoms): 36 s on one H200.", "the phases relaxed again in LDA, in our DFT code, with steps from PET-MAD (96 atoms): 41 s on 8 vCPUs (AMD EPYC).", "LDA relaxations and responses to fields and strains, for 1 phase, in our DFT code (96 atoms): 26 s on one H200.", "HSE06 single points in our DFT code, with a search for lower electronic states (96 atoms): 10 s on one H200."]}